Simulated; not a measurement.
{"formula": "CaZrSi2O7", "space_group": "C2", "property": "point defect", "of": {"defect": "La on Ca's site"}, "method": {"name": "HSE06 supercell at one k-point, with the atoms held where r²SCAN left them after a search in PBEsol, and corrected for its size", "program": "VASP 6.6.1, with our DFT code for the band gap and the permittivities, and pydefect 0.10.1 for the correction", "known_error": "Twenty donors' levels were 0.13 eV from measured ones on average, but the eight deeper than 0.1 eV were 0.3 off and the worst 1.2."}, "notes": ["Charges from +1 to −1 were calculated, in a supercell of 88 atoms whose images lie 10.5 Å apart. There, at one mean-value k-point, away from Γ, VASP relaxed ten defect structures with PBEsol, and then, with r²SCAN, the best at each charge that the defect held. A relaxation stops, often at its first step in the second functional, once it is predicted to gain under 4 meV more in the first or 8 meV in the second, and that gain is counted. One that runs out of steps may have up to 50 meV left. The size correction (after Kumagai and Oba) uses a static permittivity of 8.8 to 15.3 by axis.", "Only the nearest neighbours are listed, so longer bonds may be left out.", "The remaining notes are on the crystal's structure and ground state.", "The gap in r²SCAN is typically 20 to 30% too narrow, by our tests."], "caution": "Some of these results are doubtful; see the notes after them.", "values": {"host_band_gap_eV": 6.59, "stable_charges": [1, 0], "further_charges_may_be_stable": true, "transition_levels": [{"charges": "+1/0", "above_valence_band_eV": 5.81, "below_conduction_band_eV": 0.79}]}, "structure": {"cell": {"a": 6.855, "b": 8.675, "c": 4.69, "beta": 101.52}, "sites": [["Ca", "2a", 0, 0, 0], ["Zr", "2a", 0, 0.6084, 0], ["Si", "4c", 0.2132, 0.2858, 0.4186], ["O", "2b", 0, 0.2338, 0.5], ["O", "4c", 0.1247, 0.7929, 0.2802], ["O", "4c", 0.1909, 0.4469, 0.2366], ["O", "4c", 0.235, 0.6464, 0.7872]], "relaxed_in": "r²SCAN", "starting_structure": "a measured one from the Crystallography Open Database"}, "ground_state": {"method": "r²SCAN", "program": "our DFT code", "energy_above_hull_meV_per_atom": 9, "magnetic_order": "none"}, "notes_on_the_results": {"notes": ["VASP then ran HSE06 on two of the defect's structures and on the perfect cell, with the atoms held. Those are the states that were stable in r²SCAN or might become so, with any other spin that lay lowest in PBEsol but that neither of the two could hold, and the hybrid hasn't tested any other charge. The valence-band top is the perfect cell's highest level, moved by r²SCAN's step from its k-point to the true top, and the gap of 6.6 eV is HSE06's by our DFT code.", "As the Fermi level rises through the gap, the defect's charge goes from +1 to 0. (+1/0) lies 5.81 eV above the valence-band top and 0.79 eV below the conduction-band bottom. No negative state was found to be stable in the gap (but no starting structure put a second electron into the first one's distortion).", "Counting from the valence-band top, the study from r²SCAN's energies, in the same gap, has (+1/0) at 5.12 eV. That study's energy at a charge of 0 isn't plain r²SCAN's, whose self-interaction tends to spread a carrier. The trapped electron's energy is taken from its orbital, as calculated in the same structure without that carrier.", "At a charge of +1, it has 6 O at 2.33 to 2.60 Å, where Ca had 6 O at 2.28 to 2.62 Å. At a charge of 0, with one unpaired electron and 83% of the atoms' spin on one Zr, it has 6 O at 2.30 to 2.63 Å, where Ca had 6 O at 2.28 to 2.62 Å.", "With self-interaction taken out, the study in r²SCAN traps an electron 1.47 eV from the conduction-band bottom, at a charge of 0. Methods can differ by half an eV or more on such a carrier, even on one structure.", "Where La has a partly filled d or f shell, its levels are less sure, since its structures and spins come from semilocal functionals, and a hybrid too can misplace such a shell. At a charge of −1 the extra electrons spread widely from each of the search's usual starting structures that settled in PBEsol, whose conduction band lies too low. So four distorted starting structures were relaxed again at a k-point where that band lies 0.09 eV higher. None gave a settled structure with those electrons localised in the gap. A DX centre isn't ruled out.", "HSE06 often makes so wide a gap too narrow, by a few tenths of an eV or, in the widest, by over 2 eV, so levels may lie further from one edge or both than is given, and one just inside the true gap may be missed."]}, "run_times": {"this_property": ["Our DFT code, r²SCAN single point (11 atoms, 75 k-points): 9 s on 4 vCPUs (AMD EPYC).", "Our DFT code, HSE06 single point with band energies (11 atoms, 36 k-points, bands at 3 k-points): 34 s on 16 vCPUs (AMD EPYC).", "Our DFT code, r²SCAN single point with band energies (11 atoms, 144 k-points, bands at 4 k-points): 11 s on 4 vCPUs (AMD EPYC).", "Our DFT code, r²SCAN DFPT Γ-point phonons, permittivity and Born charges with their ground state (11 atoms, 75 k-points, further k-points of its own for the field's response): 24 s on 16 vCPUs (AMD EPYC).", "pydefect, finite-size charge corrections, 18 runs: 2 to 4 s each on 4 vCPUs (AMD EPYC), summing to 43 s.", "Its runs, timed or not, include those on the perfect crystal, and the semilocal search for the defect's structures."]}}